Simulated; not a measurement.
{"formula": "Fe2O(PO4)", "space_group": "Pnma", "property": "effective masses", "method": {"name": "r²SCAN+U without spin–orbit coupling or phonons, as the bare bands' conductivity masses, averaged over each edge's carriers at 300 K", "program": "The DFT code and BoltzTraP2 26.3.1"}, "notes": ["A carrier's mass is the harmonic mean over directions.", "The distance to the next band is the least at one k-point, among the states within 0.1 eV of the edge.", "The moments are held in their order, which a real crystal may have lost at 300 K. Another order, even of nearly the same energy, can halve or double a heavy mass.", "Values are capped at 50 mₑ. A heavier mass is only rough, and the interpolation's noise can make it far too light.", "These masses can depend strongly on the U, and with the same U two codes differed by a quarter in one of our tests. Real carriers in such a crystal may hop as small polarons, which are left out.", "Coordinates of k are in the reciprocal axes of the conventional cell.", "The remaining notes are on the crystal's structure and ground state.", "In our tests on oxides, the gap in r²SCAN with a U missed measured ones by 0.5 eV on average, and was about as often too wide as too narrow.", "r²SCAN+U can choose the wrong magnetic order, or give one to a crystal that really has none."], "caution": "Some of these results are doubtful; see the notes after them.", "structure": {"cell": {"a": 7.473, "b": 6.427, "c": 7.461}, "sites": [["Fe", "4a", 0, 0, 0], ["Fe", "4c", 0.1612, 0.25, 0.2883], ["P", "4c", 0.3782, 0.25, 0.8726], ["O", "4c", 0.0509, 0.25, 0.5211], ["O", "4c", 0.213, 0.25, 0.9983], ["O", "4c", 0.4019, 0.25, 0.3629], ["O", "8d", 0.1328, 0.5583, 0.249]], "relaxed_in": "r²SCAN+U (U = 2.5 eV on Fe)", "starting_structure": "a calculated one from the Open Quantum Materials Database"}, "values": {"electron_mass_mₑ": 39, "electron_masses_by_direction_mₑ": {"along b": 17, "along c": "over 50", "along a": "over 50"}, "electron_density_of_states_mass_mₑ": 27, "effective_density_of_conduction_states_at_300_K_per_cm3": 3.5e+21, "conduction_bottom_at": "near k = (0.5, 0.33, 0.5)", "distance_to_the_next_conduction_band_of_its_spin_eV": 0.0, "hole_mass_mₑ": 25, "hole_masses_by_direction_mₑ": {"along b": 18, "along a": 26, "along c": 35}, "hole_density_of_states_mass_mₑ": 10, "effective_density_of_valence_states_at_300_K_per_cm3": 7.9e+20, "valence_top_at": "Γ", "distance_to_the_next_valence_band_of_its_spin_eV": 0.0}, "ground_state": {"method": "r²SCAN+U", "program": "dft", "energy_above_hull_meV_per_atom": 1, "magnetic_order": "antiferromagnetic"}, "notes_on_the_results": {"notes": ["Electrons, whose edge lies at a point near k = (0.5, 0.33, 0.5): 17.3 mₑ along b, 80 along c and 140 along a, with a harmonic mean of 38.7. Their density-of-states mass, with all bands and valleys, is 27.0 mₑ. At the edge's own wavevector, the next band of its spin lies 0.05 eV higher. Among the states within 0.1 eV of the edge, that vertical distance falls to zero."], "on_the_method": {"known_error": "We have no test on magnets or on bands as narrow as its electrons' and holes', whose masses depend strongly on the functional and the U, and whose real carriers often hop as small polarons."}}, "run_times": {"this_property": ["r²SCAN+U single point with band energies, 5 runs (32 atoms, 120 k-points, spin-polarised): from 49 s (bands at 54 k-points) to 1.8 min (bands at 320 k-points) on 16 vCPUs (AMD EPYC), summing to 6.5 min.", "BoltzTraP2, band interpolation and Boltzmann transport (32 atoms, 16 bands, 331 irreducible k-points): 9 s on 4 vCPUs (Intel Xeon).", "Together these used 1.7 vCPU-hours."]}}